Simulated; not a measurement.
{"formula": "TaFeP", "space_group": "Pnma", "property": "electron–phonon coupling and superconductivity", "method": {"name": "Harmonic phonons and their coupling to the electrons by linear response in r²SCAN, without spin–orbit coupling, and then the isotropic Eliashberg equations, with an assumed μ* of 0.13, the conventional value (arXiv:cond-mat/9604124), which we take at the phonons' root mean square energy", "program": "dft", "known_error": "In our tests on 39 superconductors it gave 0.3 to 5.5 times the measured transition temperature, and typically 1.3 times, on 20 its λ was typically 1.5 times the value inferred from experiment, and a few metals that hardly superconduct, or don't, got transitions of up to 12 K."}, "notes": ["The mesh of phonons stands for a supercell 12 Å wide. The electrons' smearing of 0.4 eV, with which the phonons were calculated, can hide a weak charge-density wave. For the sums over the Fermi surface, the phonons and their coupling were interpolated onto a much denser mesh.", "Spin–orbit coupling is left out, which may matter with Ta.", "A transition temperature of zero means that none was found down to 0.1 K."], "caution": "Some of these results are doubtful; see the notes after them.", "values": {"electron_phonon_coupling_lambda": 0.15, "lambda_by_the_element_that_moves": {"Ta": 0.06, "Fe": 0.06, "P": 0.03}, "three_lowest_branches_share_of_lambda_percent": 10, "most_strongly_coupled_share_of_the_zone_that_gives_half_of_lambda_percent": 22, "superconducting_temperature_K": 0.0, "superconducting_temperature_at_other_mu_star_K": {"0.10": 0, "0.16": 0}, "superconducting_temperature_anisotropic_K": 0.0, "sommerfeld_coefficient_with_phonon_enhancement_mJ_per_K2_per_mol_of_formula_units": 1.9, "states_of_both_spins_at_fermi_level_per_eV_per_atom": 0.23, "plasma_energy_eV": 1.9, "root_mean_square_fermi_speed_1e6_m_per_s": 0.27, "coupling_weighted_logarithmic_mean_phonon_energy_meV": 25, "coupling_weighted_root_mean_square_phonon_energy_meV": 31, "lambda_times_mean_square_phonon_energy_meV2": 140, "phonon_energy_below_which_half_of_lambda_lies_meV": 27, "highest_phonon_energy_meV": 56}, "structure": {"cell": {"a": 6.08, "b": 3.568, "c": 6.877}, "sites": [["Ta", "4c", 0.0206, 0.25, 0.1769], ["Fe", "4c", 0.141, 0.25, 0.5636], ["P", "4c", 0.278, 0.25, 0.8817]], "relaxed_in": "r²SCAN", "starting_structure": "a calculated one from the Materials Project"}, "ground_state": {"method": "r²SCAN", "program": "dft", "energy_above_hull_meV_per_atom": 0, "magnetic_order": "none"}, "notes_on_the_results": {"notes": ["With an eighth of the points on the mesh for the Fermi surface, λ comes out within 1%. The full mesh's density of states is within 3% of the converged one. The phonons' own mesh wasn't refined. At q = (0, 0, 0.5), q = (0, 0.5, 0.5), q = (0.5, 0, 0) and q = (0.5, 0.5, 0) in the reciprocal axes of the cell that is given, where a distortion would double the primitive cell, the phonons are merely interpolated, so an instability there could be missed."]}, "run_times": {"this_property": ["r²SCAN single point, 2 runs (12 atoms): 5 s (60 k-points) and 28 s (588 k-points) on 4 vCPUs.", "r²SCAN relaxation (12 atoms, 270 k-points, 3 steps): 14 s on 4 vCPUs (AMD EPYC 9R45).", "r²SCAN DFPT electron–phonon coupling with its ground state, Boltzmann resistivity and Eliashberg equations (12 atoms, 216 k-points, 8-point q-mesh, 4,096-point fine k- and q-mesh): 59 min on 60 vCPUs (Intel Xeon).", "Together these used 59 vCPU-hours."]}}